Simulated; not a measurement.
{"formula": "Cs4CdF6", "space_group": "R-3c", "property": "band gap", "method": {"name": "HSE06, without phonons or spin–orbit coupling, but for the values that name the coupling", "program": "dft"}, "values": {"band_gap_eV": 6.73, "gap_type": "direct", "valence_top_at": "Γ", "conduction_bottom_at": "Γ", "least_direct_gap_eV": 6.73, "band_gap_with_spin_orbit_eV": 6.72}, "structure": {"cell": {"a": 11.187, "c": 14.222}, "sites": [["Cs", "6a", 0, 0, 0.25], ["Cs", "18e", 0.3638, 0, 0.25], ["Cd", "6b", 0, 0, 0], ["F", "36f", 0.0192, 0.1733, 0.408]], "relaxed_in": "r²SCAN", "starting_structure": "a calculated one from the Alexandria database"}, "ground_state": {"method": "r²SCAN", "program": "dft", "energy_above_hull_meV_per_atom": 10, "band_gap_eV": 5.54, "magnetic_order": "none"}, "notes_on_the_results": {"notes": ["The gap with spin–orbit coupling is HSE06's, less the 0.01 eV that the coupling takes from the gap in r²SCAN on this structure."], "on_the_method": {"known_error": "In our tests on 19 halides to which it gave over 6 eV, HSE06 was 2 eV narrower than the measured gap on average."}}, "run_times": {"this_property": ["HSE06 single point with band energies (22 atoms, 3×3×3 k-mesh, bands at 3 k-points): 66 s on 16 vCPUs (Intel Xeon).", "r²SCAN+SOC single point with band energies (22 atoms, 3×3×3 k-mesh, with a search for the band edges over many further k-points): 27 s on 16 vCPUs (Intel Xeon).", "Together these used 25 vCPU-minutes.", "Of these, the runs added for a study of the band edges with spin–orbit coupling (methods run: r²SCAN+SOC) used 7.2 vCPU-minutes.", "A calculation may also rest on runs that weren't added for it."]}}